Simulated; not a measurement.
{"formula": "La2MgPd3Si4", "space_group": "P-4m2", "property": "electric field gradients and quadrupole couplings", "method": {"name": "r²SCAN", "program": "our DFT code", "known_error": "In our tests on 74 crystals, 83 quadrupole couplings of various elements lay typically 10% from the measured ones, and within 25% four times in five, though small ones can be far off."}, "notes": ["The gradients are for atoms at rest. Vzz is the tensor's principal value of largest size. A coupling is the size of eQVzz/h, for the isotope's tabulated quadrupole moment Q (Stone, IAEA, INDC(NDS)-0833, 2021). A site's number counts its element's sites in the structure's order."], "caution": "Some of these results are doubtful; see the notes after them.", "values": {"sites": {"La": {"Vzz_1e21_V_per_m2": 6.09, "asymmetry": 0.14, "Vzz_axis": "along c", "isotope": "139La", "quadrupole_coupling_size_MHz": 30.3, "highest_NQR_line_MHz": 6.49}, "Mg": {"Vzz_1e21_V_per_m2": -0.66, "asymmetry": 0.0, "isotope": "25Mg", "quadrupole_coupling_size_MHz": 3.18, "highest_NQR_line_MHz": 0.953}, "Pd1": {"Vzz_1e21_V_per_m2": -2.96, "asymmetry": 0.0, "isotope": "105Pd", "quadrupole_coupling_size_MHz": 47.3, "highest_NQR_line_MHz": 14.2}, "Pd2": {"Vzz_1e21_V_per_m2": -1.84, "asymmetry": 0.3, "isotope": "105Pd", "quadrupole_coupling_size_MHz": 29.4, "highest_NQR_line_MHz": 8.68}, "Si1": {"Vzz_1e21_V_per_m2": -3.62, "asymmetry": 0.0}, "Si2": {"Vzz_1e21_V_per_m2": -3.82, "asymmetry": 0.0}, "Si3": {"Vzz_1e21_V_per_m2": -1.89, "asymmetry": 0.22}}}, "structure": {"cell": {"a": 4.267, "c": 10.43}, "sites": [["La", "2g", 0, 0.5, 0.2599], ["Mg", "1a", 0, 0, 0], ["Pd", "1b", 0.5, 0.5, 0], ["Pd", "2g", 0, 0.5, 0.6146], ["Si", "1c", 0.5, 0.5, 0.5], ["Si", "1d", 0, 0, 0.5], ["Si", "2g", 0, 0.5, 0.8529]], "relaxed_in": "r²SCAN", "starting_structure": "a calculated one from the Alexandria database"}, "ground_state": {"method": "r²SCAN", "program": "our DFT code", "energy_above_hull_meV_per_atom": 37, "magnetic_order": "none"}, "notes_on_the_results": {"notes": ["The gradient at Pd1 and Pd2 is what is left of large parts that cancel. In our repeats of gradients over 0.3 × 10²¹ V/m² that passed our other checks, our DFT code's and VASP's sizes differed by over a quarter at 3 of 36 sites of Pd and 12 of 55 of Pt.", "At Mg, Pd1, Pd2, Si1, Si2 and Si3, a coarser mesh of k-points may change the gradient by up to a quarter, or by 0.04 × 10²¹ V/m² where it is small."]}, "run_times": {"this_property": ["Our DFT code, r²SCAN single point with electric field gradients (10 atoms, 2,048 k-points): 15 s on 16 vCPUs (AMD EPYC).", "Our DFT code, r²SCAN single point with electric field gradients (10 atoms, 968 k-points): 37 s on 4 vCPUs (AMD EPYC).", "Together these used 6.5 vCPU-minutes."]}}